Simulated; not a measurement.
{"formula": "Ba2Ni2Si", "space_group": "R-3m", "property": "optical response and colour of a metal", "method": {"name": "r²SCAN+rVV10", "program": "dft", "known_error": "In our tests on 21 metals, its reflectance near 633 nm missed the measured one by 4 percentage points in the median, but by 19 to 28 in copper, TiN and AuAl₂, and in an earlier test by 38 in VN."}, "notes": ["The spectrum is that of independent particles, without local fields or spin–orbit coupling. The free electrons' damping isn't calculated, but taken as 0.1 eV. The transitions between bands are smeared by 0.1 eV, and their lifetimes, which would smooth peaks and dips, are left out.", "A reflectance is a flat surface's at normal incidence, and the colour is that of its mirror reflection in daylight. They and ε are means over polarisations. The film is free-standing and has that mean ε, and the sunlight is AM1.5G. The sphere is far smaller than the wavelength, and a value for a range is a mean over photon energy.", "These are the figures of the magnetic order that is given, and can change much with that order. The plasma energy and colour can be far off if the moments are false. Local fields would change ε most for light polarised perpendicular to its layers.", "The lowest plasmon is taken as the first energy at which ε₁ rises through zero with an ε₂ under 2, or under 5 if that zero is sharp. The strongest peak of energy loss can lie far higher. Over 8 eV ε₁ often grazes zero, so the plasmon can be many eV wide, and another zero could have counted. Its energy hasn't been tested against measurement.", "The remaining notes are on the crystal's structure and ground state.", "r²SCAN+rVV10 can give a metal moments that are too large, or that the real one lacks, and can choose the wrong order."], "caution": "The crystal's structure or ground state is in some doubt; see the notes after the results.", "values": {"unscreened_plasma_energy_of_free_electrons_eV": 3.52, "least_unscreened_plasma_energy_over_polarisations_eV": 1.6, "polarisation_of_plasmon_and_onset": "across c", "lowest_plasmon_eV": 9.95, "interband_onset_eV": null, "reflectance_percent": {"450 nm": 46, "550 nm": 45, "633 nm": 48, "650 nm": 48}, "permittivity_at_633_nm": {"ε1": -0.91, "ε2": 12}, "interband_ε2": {"0.5 eV": 49, "0.75 eV": 22, "1 eV": 14, "1.25 eV": 14, "1.5 eV": 14, "2 eV": 12, "3 eV": 8.0, "5 eV": 4.3}, "plasmonic_quality_−ε1/ε2_at_633_nm": 0.07, "colour_CIELAB": {"L*": 73, "a*": 2, "b*": 1, "C*": 2}, "sunlight_absorbed_by_an_opaque_piece_percent": 48, "daylight_through_a_10_nm_film_percent": 38, "width_of_hyperbolic_range_eV": 0.0, "absorption_of_a_small_sphere_in_water_um2_per_um3": {"400 to 700 nm": 24, "700 to 1350 nm": 8.2}, "mean_interband_ε2_from_800_to_2500_nm": 19}, "structure": {"cell": {"a": 4.054, "c": 27.666}, "sites": [["Ba", "6c", 0, 0, 0.4278], ["Ni", "6c", 0, 0, 0.3184], ["Si", "3a", 0, 0, 0]], "relaxed_in": "r²SCAN+rVV10", "starting_structure": "a calculated one from the Alexandria database"}, "ground_state": {"method": "r²SCAN+rVV10", "program": "dft", "energy_above_hull_meV_per_atom": 21, "magnetic_order": "ferromagnetic", "kind_of_order_is_decided_in_this_method": false}, "notes_on_the_results": {"notes": ["The free electrons' plasma energy is 3.52 eV (4.2 across c and 1.6 along c). The plasmon is given for light polarised across c, where the crystal conducts best. That polarisation's ε₁ first rises through zero at 4.13 eV, but with an ε₂ of 4.6 that is too damped to count as a plasmon. With such a loss a zero counts only if its width is under a fifth of its energy, and this one's width is more than that energy. The lowest zero that is sharp, or has little loss, is the plasmon at 9.95 eV.", "Up to 8 eV, the mean ε₂ of the transitions between bands has a local peak of 3.5 at 6.8 eV. For light polarised across c, the ε₂ of the transitions between bands is already over 1 at 0.3 eV, the lowest energy that is looked at, so no onset is given. A clear window, in which it stays under 1 just above the plasmon, is looked for only where the plasmon lies under 5 eV.", "At 633 nm, by axis, ε is −3.3 + 12i across c and 3.9 + 12i along c. Depending on the polarisation, it reflects 52% across c and 41% along c, a contrast of 11 points.", "The absorption of a small sphere of it in water has no strong, clear peak between 0.5 and 5 eV, but rises to 76 μm² per μm³ by 5 eV. The sphere's plasmon needs ε₁ near −3.5 and a small ε₂.", "From 0.3 eV, the lowest energy that is looked at, to 3.41 eV, ε₁ is negative for one polarisation and positive for another, and that is the widest of several such stretches. But to count as hyperbolic it has to be larger in size than ε₂ in both, and no such range is 0.05 eV wide. Within that stretch it comes nearest at 1.13 eV, where ε is −8.6 + 14i across c and 7.5 + 13i along c.", "The remaining notes are on the crystal's structure and ground state.", "The magnetic order is undecided, since a rougher run with opposed spins, which are slight within the atomic spheres, ended near or below parallel spins and wasn't followed up."]}, "run_times": {"this_property": ["r²SCAN+rVV10 single point with independent-particle optics (5 atoms, 722 k-points, 361-point k-mesh for the optics, 89 bands, k·p interpolation between the k-points, spin-polarised): 81 s on 4 vCPUs (AMD EPYC)."]}}